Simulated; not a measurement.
{"title": "HF replacing SH on (*O)₃Si(SH), with H₂O as the proton's relay, on α-cristobalite SiO₂(101) with 4.9 single silanols per nm²", "sort": "exchange of an end group", "process": "chemical etching, by neutral molecules or atoms in a vacuum, with no ions, light or solvent", "equation": "(*O)₃Si(SH) + HF(g) + H₂O(g) → (*O)₃SiF + H₂O(g) + H₂S(g)", "notation": "A star marks an atom that is bound to the rest of the solid, a dot a dangling bond, and (g) one molecule or atom in the gas.", "surface": "α-cristobalite SiO₂(101) with 4.9 single silanols per nm². On the reacting Si atom, SH took the place of OH.", "molecules": ["HF, hydrogen fluoride", "H₂O, water"], "series": [{"series": "A molecule breaks one of a surface atom's bonds (the etchant: HF; the surface: α-cristobalite SiO₂(101) with 4.9 single silanols per nm²; the site: 1; the bond: to SH; the atom's end groups: (SH); the atom's bonds to the solid: 3)", "what_changes": "the proton's relay", "here": "H₂O"}, {"series": "A molecule breaks one of a surface atom's bonds (the etchant: HF; the proton's relay: H₂O; the surface: α-cristobalite SiO₂(101) with 4.9 single silanols per nm²; the site: 1; the atom's bonds to the solid: 3; the kind of bond: an end group's)", "what_changes": "the atom's end groups", "here": "(SH), bond to SH"}, {"series": "A molecule breaks one of a surface atom's bonds (the etchant: HF; the proton's relay: H₂O; the atom's end groups: (SH); the atom's bonds to the solid: 3; the kind of bond: an end group's)", "what_changes": "the surface and its site", "here": "α-cristobalite SiO₂(101) with 4.9 single silanols per nm²; site 1; (*O)₃Si(SH); bond to SH"}], "method": {"slab": "The slab was cut from the bulk crystal, with two sheets of tetrahedra. Its lowest layers are held at the bulk's places, and their cut bonds are capped with H. Its top was annealed with the learned potential PET-MAD-S 1.6, and r²SCAN+rVV10 then chose among several forms. For this record DFT relaxed all but the 40 held atoms of the slab's 112 (Si₃₂H₁₆SO₆₃), in a periodic cell of 12.86 by 12.86 Å at 99° (1.63 nm²) that is 25 Å high. The cell's sides and the held atoms' places were set beforehand, with our DFT code, another plane-wave PAW code.", "dft": "Plane-wave PAW DFT in VASP 6.6.1, with a cutoff of 500 eV, the Γ point alone, Gaussian smearing of 0.01 eV and a dipole correction. Each gas is one molecule in a box, at the same cutoff. The PAW datasets are VASP's F_GW_new, H_GW, O_GW_new, S_h and Si, whose projectors are applied in real space on slabs. Structures were converged on r²SCAN+rVV10's own forces, to 0.03 eV/Å unless a doubt says otherwise, by our optimiser, in which a learned potential only chooses the next point. Each energy is then a single point from a fresh start, with its total moment held at a whole number. Where a closed shell on a slab had orbitals that polarise easily, or a narrow gap, a start with opposed moments was tried too, and a triplet if that won, if the gap was narrow or, in r²SCAN+rVV10, if one atom had filled and empty levels close together. A molecule with a small gap was tried at other total moments. Other methods began from r²SCAN+rVV10's moments, and on a slab kept an open shell's total. The lowest state is given, and that search can miss a lower one. The values in HSE06-D3(BJ), rev-vdW-DF2 and RPBE are such single points on r²SCAN+rVV10's structures, and not those methods' own minima or saddles. RPBE has no dispersion term, so can put a state that dispersion binds, as it does a large adsorbed molecule, far too high. Short launches in RPBE start each run, seed its spins, and print the charges of r²SCAN+rVV10's orbitals, which they then hold still. Their energies and forces, of which VASP can warn, aren't used. HSE06's exact exchange is on VASP's coarser grid (PRECFOCK = Fast), which by an estimate puts about 1% of such cases off by 0.02 to 0.05 eV, or over 10% of a small value.", "search": "Paths were searched with the potential PET-MAD (PET-MAD-S 1.6, learned from r²SCAN without spin), with D3(BJ) added. From 1 choice of reacting atoms it relaxed 215 poses with the bonds half made, tried to climb from 28 of them to saddles, and drove the bonds from 16 other starts, and found 40 paths, repeats included. 6 of the lowest paths were then tried in DFT. The record gives one that runs downhill from the gas if there is one, and otherwise the lowest, preferring those without side reactions. Each saddle has a negative curvature in DFT, and was followed down on both sides. A lower path, or another reaction altogether, may exist. Any barrier between the gas and the path's start wasn't searched for in DFT. Beside those counts, a second search from 40 new starts, with another learned potential, offered DFT no further path. The lowest product was also sought by a second search, from new starts. Adsorbed forms were then sought again, by 236 relaxations on PET-MAD, this time also keeping those in which a proton passes to a base. DFT relaxed none of the new forms. DFT also relaxed an adsorbed form that an earlier search had met on this surface, for this step or another. That gave the adsorbed complex, in which one gas lies 5.3 Å from the nearest of the surface's reacting atoms.", "clusters": "A value “on a cluster” is the slab's in HSE06-D3(BJ), plus the named method's less HSE06-D3(BJ)'s on H7FO4SSi, which is cut from each structure around the reacting atoms, with H on its 3 cut bonds. A gas is its own cluster. Those runs are PySCF's, all-electron and scalar-relativistic (X2C), with density fitting and no counterpoise correction. The functionals are in x2c-TZVPPall with added diffuse functions, and the VV10 and rVV10 terms are evaluated on densities that were converged without them. CCSD(T) is on restricted Hartree–Fock orbitals in x2c-TZVPPall, with a frozen core, and without the empty natural orbitals that MP2 and HSE06 hardly fill. MP2 adds those orbitals and the step to x2c-QZVPPall with diffuse functions, without extrapolating. Whatever the cluster leaves out, such as most of a molecule's binding by dispersion, stays the hybrid's. As a test of the cut, the change from r²SCAN+rVV10 to HSE06-D3(BJ) in the barrier differs by 0.03 eV between cluster and slab, or 3% of that value. In six steps of deposition, ωB97M-V's values on a cluster lay a mean 0.07 eV (6%) from its values on the whole slab in our DFT code, mostly binding more, and 0.19 eV (25%) for one adsorption.", "zero_point_terms": "They are harmonic, from the vibrations of 11 atoms at and around the reacting bonds, with all the others held. DFT's are from central differences of 0.03 Å, which soften the turning of an X–H, so that a free H₂'s or HF's reads up to about 200i cm⁻¹. "}, "known_errors": ["Where 17 saddles from the same search were set against experiments, mostly for small molecules on silicon and metals, r²SCAN+rVV10's energy from the gas was off by 0.38 eV on average (70% of their mean size), and too low in 16. Against seven measured activation energies of eliminations from silanes, halodisilanes and germanes in the gas, r²SCAN+rVV10 with zero-point terms was off by 0.18 eV on average (8%), and missed our mark on the changes between like reactions (0.28 eV off, or about 100% of their mean size). On those molecules ωB97M-V (7%) and CCSD(T) (5%) met our marks. The highest step of one atom's removal didn't predict the measured activation energies of eight whole etches of Si and SiO₂, and missed our mark. Three of those, all by halogens or their atoms, had a stage for which no path to a stable product was found, and the other five were off by 0.8 eV on average (about 80%). These checks, and any counts of repeated searches, are from calculations in our DFT code, another code. The quickest 26 of 28 steps that were searched afresh in both codes had the same sort of outcome, though in one a search found only a part of the path. Their r²SCAN+rVV10 barriers and other energies differed by a mean 0.018 eV (under 2%), and by at most 0.05 eV but for two reaction energies (0.13 and 0.28 eV), whose searches probably found different products. The other 2 weren't compared.", "In a random 44 steps with a whole barrier, a harder search from another seed moved that by a mean 0.04 eV (3%), and lowered no highest saddle by over 0.05 eV, but in two it found only a barrier 0.3 or 0.5 eV (5 or 48%) higher. Of eight with a partial or stray path, it lowered one by 1.05 eV (75% of those barriers' mean). Of 11 with no barrier, it gave a saddle in one. ", "Energies are electronic ones, extrapolated to no smearing, with no zero-point, thermal or entropy terms and no spin–orbit coupling. They hold for this slab and coverage, and the slab's size wasn't varied for this case.", "A lower adsorbed form may still lie nearby. "], "reacting_bonds": {"mechanism_searched": "The reacting Si atom gains F, and the S atom from which it parts gains H. The proton goes by way of H₂O, which takes it and gives up one of its own.", "site_and_mechanism": "by a relay", "bonds_to_form": ["Si81–F113", "O115–H114", "S111–H116"], "bonds_to_break": ["F113–H114", "O115–H116", "Si81–S111"]}, "outcome": "One saddle was found on the path.", "values": [{"quantity": "barrier", "definition": "The energy of the saddle less that of the adsorbed complex. The path itself starts 0.20 eV above the latter, and no barrier between those two was calculated.", "eV": {"r²SCAN+rVV10": 1.22, "CCSD(T) on a cluster": 1.51, "HSE06-D3(BJ)": 1.41, "rev-vdW-DF2": 1.25, "RPBE": 1.44, "ωB97M-V on a cluster": 1.4}, "agreement": "The slab's 3 methods with dispersion span 0.19 eV, or 16% of r²SCAN+rVV10's value.", "zero_point_term_to_add_eV": {"r²SCAN+rVV10": -0.05}}, {"quantity": "saddle's energy from the gas", "definition": "The energy of the saddle less that of the reactants apart. It's negative where the saddle lies below the gas's level.", "eV": {"r²SCAN+rVV10": -0.19, "CCSD(T) on a cluster": 0.31, "HSE06-D3(BJ)": 0.09, "rev-vdW-DF2": -0.07, "RPBE": 0.67, "ωB97M-V on a cluster": 0.15}, "agreement": "The slab's 3 methods with dispersion disagree on the sign, and span 0.28 eV, or 147% of r²SCAN+rVV10's value. RPBE, without dispersion, has the opposite sign to r²SCAN+rVV10. CCSD(T) on a cluster has the opposite sign to r²SCAN+rVV10. ωB97M-V on a cluster has the opposite sign to r²SCAN+rVV10.", "zero_point_term_to_add_eV": {"r²SCAN+rVV10": 0.13}}, {"quantity": "reverse barrier", "definition": "The energy of the saddle less that of the path's end.", "eV": {"r²SCAN+rVV10": 1.54, "CCSD(T) on a cluster": 1.99, "HSE06-D3(BJ)": 1.66, "rev-vdW-DF2": 1.45, "RPBE": 1.95, "ωB97M-V on a cluster": 1.8}, "agreement": "The slab's 3 methods with dispersion span 0.21 eV, or 14% of r²SCAN+rVV10's value.", "zero_point_term_to_add_eV": {"r²SCAN+rVV10": 0.0}}, {"quantity": "adsorption energy", "definition": "The energy of the adsorbed complex less that of the reactants apart. It's negative where the gas binds, before it reacts. Only places near the reacting sites were searched.", "eV": {"r²SCAN+rVV10": -1.41, "CCSD(T) on a cluster": -1.19, "HSE06-D3(BJ)": -1.32, "rev-vdW-DF2": -1.31, "RPBE": -0.77, "ωB97M-V on a cluster": -1.25}, "agreement": "The slab's 3 methods with dispersion agree on the sign, and span 0.10 eV, or 7% of r²SCAN+rVV10's value. RPBE, without dispersion, has the same sign as r²SCAN+rVV10.", "zero_point_term_to_add_eV": {"r²SCAN+rVV10": 0.18}}, {"quantity": "reaction energy", "definition": "The energy of the products apart less that of the reactants apart. It's negative where the step releases energy. The surface after was relaxed from this path's end, and may not be in its lowest form.", "eV": {"r²SCAN+rVV10": -0.76, "CCSD(T) on a cluster": -0.78, "HSE06-D3(BJ)": -0.63, "rev-vdW-DF2": -0.62, "RPBE": -0.94, "ωB97M-V on a cluster": -0.74}, "agreement": "The slab's 3 methods with dispersion agree on the sign, and span 0.14 eV, or 18% of r²SCAN+rVV10's value. RPBE, without dispersion, has the same sign as r²SCAN+rVV10.", "zero_point_term_to_add_eV": {"r²SCAN+rVV10": -0.03}}, {"quantity": "reaction energy to the lowest product found", "definition": "The same equation's energy, to the lowest product of a separate search over sites and conformers, which a learned potential proposed and DFT relaxed. No path to that product was calculated. This case's series take this value. Its route or site: by a relay. In it Si81 is bonded to F113, O85, O57 and O78; F113 is bonded to Si81.", "eV": {"r²SCAN+rVV10": -0.84, "HSE06-D3(BJ)": -0.68, "rev-vdW-DF2": -0.72, "RPBE": -0.95}, "agreement": "The slab's 3 methods with dispersion agree on the sign, and span 0.16 eV, or 19% of r²SCAN+rVV10's value. RPBE, without dispersion, has the same sign as r²SCAN+rVV10."}, {"quantity": "reaction energy before anything leaves", "definition": "The energy of the path's end less that of the reactants apart.", "eV": {"r²SCAN+rVV10": -1.73, "CCSD(T) on a cluster": -1.67, "HSE06-D3(BJ)": -1.56, "rev-vdW-DF2": -1.52, "RPBE": -1.28, "ωB97M-V on a cluster": -1.65}, "agreement": "The slab's 3 methods with dispersion agree on the sign, and span 0.21 eV, or 12% of r²SCAN+rVV10's value. RPBE, without dispersion, has the same sign as r²SCAN+rVV10.", "zero_point_term_to_add_eV": {"r²SCAN+rVV10": 0.13}}, {"quantity": "desorption energy of what leaves", "definition": "The energy of the products apart less that of the path's end. It includes the surface's relaxation afterwards, and no barrier to it was searched for.", "eV": {"r²SCAN+rVV10": 0.98, "CCSD(T) on a cluster": 0.89, "HSE06-D3(BJ)": 0.93, "rev-vdW-DF2": 0.9, "RPBE": 0.34, "ωB97M-V on a cluster": 0.91}, "agreement": "The slab's 3 methods with dispersion agree on the sign, and span 0.08 eV, or 8% of r²SCAN+rVV10's value. RPBE, without dispersion, has the same sign as r²SCAN+rVV10.", "zero_point_term_to_add_eV": {"r²SCAN+rVV10": -0.15}}], "rate_constants": {"about": "log₁₀ of rates in s⁻¹ over one saddle at one site, by harmonic transition-state theory. Each takes its method's energies, and r²SCAN+rVV10's quantum vibrations of the atoms that the zero-point terms cover, with those under 50 cm⁻¹ raised to that. The spread is that of the methods with dispersion. It isn't the whole error, since tunnelling, other paths, anharmonic motion and the other atoms' entropy are left out. None is given where a barrier is too low for the theory, or from a molecule that the method binds by under 3kT. They haven't been checked against measurements, and aren't rates of growth or etching.", "tables": [{"of": "From the adsorbed complex over the saddle. The molecule can desorb instead, so this doesn't rank gases by how readily they react.", "rates": [{"celsius": 25, "log10_per_second": {"r²SCAN+rVV10": -7.9, "CCSD(T) on a cluster": -12.7, "HSE06-D3(BJ)": -11.1, "rev-vdW-DF2": -8.3, "RPBE": -11.6, "ωB97M-V on a cluster": -10.9}, "spread_in_decades": 4.8}, {"celsius": 250, "log10_per_second": {"r²SCAN+rVV10": 0.5, "CCSD(T) on a cluster": -2.2, "HSE06-D3(BJ)": -1.3, "rev-vdW-DF2": 0.3, "RPBE": -1.6, "ωB97M-V on a cluster": -1.2}, "spread_in_decades": 2.7}, {"celsius": 600, "log10_per_second": {"r²SCAN+rVV10": 5.0, "CCSD(T) on a cluster": 3.3, "HSE06-D3(BJ)": 3.9, "rev-vdW-DF2": 4.8, "RPBE": 3.7, "ωB97M-V on a cluster": 4.0}, "spread_in_decades": 1.7}]}, {"of": "Backwards from the path's end over the saddle. The molecule can desorb instead, so this doesn't rank gases by how readily they react.", "rates": [{"celsius": 25, "log10_per_second": {"r²SCAN+rVV10": -15.3, "CCSD(T) on a cluster": -22.8, "HSE06-D3(BJ)": -17.2, "rev-vdW-DF2": -13.8, "RPBE": -22.2, "ωB97M-V on a cluster": -19.6}, "spread_in_decades": 9.0}, {"celsius": 250, "log10_per_second": {"r²SCAN+rVV10": -4.5, "CCSD(T) on a cluster": -8.7, "HSE06-D3(BJ)": -5.5, "rev-vdW-DF2": -3.6, "RPBE": -8.4, "ωB97M-V on a cluster": -6.9}, "spread_in_decades": 5.1}, {"celsius": 600, "log10_per_second": {"r²SCAN+rVV10": 1.2, "CCSD(T) on a cluster": -1.3, "HSE06-D3(BJ)": 0.6, "rev-vdW-DF2": 1.7, "RPBE": null, "ωB97M-V on a cluster": -0.3}, "spread_in_decades": 3.0}]}]}, "states": {"about": "All of these are r²SCAN+rVV10's, unless a key names another method. An atom's number is its place in the cell, and a bonded neighbour is any atom within about 1.3 times the sum of the covalent radii, which at a saddle can be a mere contact. Energies count from the surface before the step, with any arriving gas far away. An imaginary wavenumber is from DFT's curvature along a direction that the optimiser's model gave, so its size is roughly a lower limit. Stiff vibrations are the harmonic ones above 1300 cm⁻¹, of the atoms around the reacting bonds alone. A slab's gap and edges are those of the whole thin slab at its k-points, surface states and underside included, so they aren't the material's own. Where a molecule has no bound empty level, its LUMO is a state of its box. The dipole is the whole cell's, and is positive where its positive end is on top. Bader's charges are from VASP's smooth valence density, in basins that critic2 found, and in tests lay up to 0.23 e from those of our DFT code (about 6% of Si's, and 10% of H's). ", "in_order": [{"state": "the surface before the step", "is": "a minimum", "lengths_Å": {"Si81–S111": 2.13}, "stiff_vibrations_per_cm": [2562], "bonded_neighbours_Å": {"Si81": "O85 1.62, O57 1.62, O78 1.62, S111 2.13", "S111": "H112 1.35, Si81 2.13"}, "bader_charges_e": {"Si81": 3.12, "S111": -0.7}, "gap_eV": {"r²SCAN+rVV10": 5.68, "HSE06-D3(BJ)": 6.45}, "band_edges_from_the_vacuum_eV": {"r²SCAN+rVV10": {"highest_filled": -7.3, "lowest_empty": -1.63}, "HSE06-D3(BJ)": {"highest_filled": -7.9, "lowest_empty": -1.45}}, "dipole_e_Å": -0.17}, {"state": "the first arriving gas", "is": "a molecule of HF", "lengths_Å": {"F113–H114": 0.92}, "stiff_vibrations_per_cm": [4055], "bonded_neighbours_Å": {"F113": "H114 0.92", "H114": "F113 0.92"}, "bader_charges_e": {"F113": -0.77, "H114": 0.77}, "homo_lumo_gap_eV": {"r²SCAN+rVV10": 9.72, "HSE06-D3(BJ)": 10.73}}, {"state": "the second arriving gas", "is": "a molecule of H₂O", "lengths_Å": {"O115–H116": 0.96}, "stiff_vibrations_per_cm": [1629, 3778, 3882], "bonded_neighbours_Å": {"O115": "H116 0.96, H117 0.96", "H116": "O115 0.96"}, "bader_charges_e": {"O115": -1.25, "H116": 0.62}, "homo_lumo_gap_eV": {"r²SCAN+rVV10": 7.19, "HSE06-D3(BJ)": 7.95}}, {"state": "the adsorbed complex", "is": "a minimum off the path, the lowest that was found with the gas whole, which may lie at another site", "energy_eV": -1.41, "lengths_Å": {"O115–H114": 1.37, "F113–H114": 1.03, "O115–H116": 0.97, "F113–H103": 1.64, "H117–O100": 1.75}, "stiff_vibrations_per_cm": [1350, 1650, 2221, 2557, 3405, 3736], "bonded_neighbours_Å": {"O100": "H104 0.97, Si76 1.64", "H103": "O99 0.98", "F113": "H114 1.03", "H114": "F113 1.03", "O115": "H116 0.97, H117 0.98", "H116": "O115 0.97", "H117": "O115 0.98"}, "bader_charges_e": {"O100": -1.49, "H103": 0.71, "F113": -0.81, "H114": 0.75, "O115": -1.3, "H116": 0.66, "H117": 0.69, "sum over the atoms from the gas": 0.0}, "gap_eV": {"r²SCAN+rVV10": 5.81, "HSE06-D3(BJ)": 6.59}, "dipole_e_Å": -0.28}, {"state": "the path's start", "is": "a minimum", "energy_eV": -1.21, "lengths_Å": {"Si81–F113": 4.79, "O115–H114": 1.58, "S111–H116": 3.55, "F113–H114": 0.96, "O115–H116": 0.97, "Si81–S111": 2.13}}, {"state": "the saddle", "is": "a saddle", "energy_eV": -0.19, "lengths_Å": {"Si81–F113": 1.72, "O115–H114": 0.98, "S111–H116": 1.54, "F113–H114": 1.83, "O115–H116": 1.34, "Si81–S111": 2.28}, "angles_deg": {"H114–F113–Si81": 111, "S111–Si81–F113": 78, "F113–H114–O115": 137, "H116–O115–H114": 93, "O115–H116–S111": 163, "Si81–S111–H116": 91}, "imaginary_wavenumber_per_cm": 223, "stiff_vibrations_per_cm": [1476, 1631, 2550, 3342, 3527], "bonded_neighbours_Å": {"Si81": "O85 1.63, O78 1.65, O57 1.72, F113 1.72, S111 2.28", "S111": "H112 1.35, H116 1.54, Si81 2.28", "F113": "Si81 1.72", "H114": "O115 0.98", "O115": "H114 0.98, H117 0.99", "H116": "S111 1.54"}, "bader_charges_e": {"Si81": 3.18, "S111": -0.48, "F113": -0.85, "H114": 0.7, "O115": -1.28, "H116": 0.4}, "gap_eV": {"r²SCAN+rVV10": 5.85, "HSE06-D3(BJ)": 6.66}, "dipole_e_Å": 0.1}, {"state": "the path's end", "is": "a minimum", "energy_eV": -1.73, "lengths_Å": {"Si81–F113": 1.58, "O115–H114": 0.97, "S111–H116": 1.34, "F113–H114": 2.6, "O115–H116": 3.96, "Si81–S111": 4.38}, "stiff_vibrations_per_cm": [1631, 2673, 2694, 3605, 3689], "bonded_neighbours_Å": {"Si81": "F113 1.58, O85 1.61, O57 1.61, O78 1.61", "S111": "H116 1.34, H112 1.34", "F113": "Si81 1.58", "H114": "O115 0.97", "O115": "H117 0.97, H114 0.97", "H116": "S111 1.34"}, "bader_charges_e": {"Si81": 3.26, "S111": 0.1, "F113": -0.85, "H114": 0.63, "O115": -1.28, "H116": -0.07}, "gap_eV": {"r²SCAN+rVV10": 5.18, "HSE06-D3(BJ)": 5.86}, "dipole_e_Å": 0.1}, {"state": "the surface after the step", "is": "a minimum", "lengths_Å": {"Si81–F113": 1.58}, "bonded_neighbours_Å": {"Si81": "F113 1.58, O85 1.61, O57 1.61, O78 1.61", "F113": "Si81 1.58"}, "bader_charges_e": {"Si81": 3.26, "F113": -0.84}, "gap_eV": {"r²SCAN+rVV10": 6.56, "HSE06-D3(BJ)": 7.57}, "band_edges_from_the_vacuum_eV": {"r²SCAN+rVV10": {"highest_filled": -7.97, "lowest_empty": -1.42}, "HSE06-D3(BJ)": {"highest_filled": -8.91, "lowest_empty": -1.34}}, "dipole_e_Å": 0.05}, {"state": "the first leaving gas", "is": "a molecule of H₂O", "lengths_Å": {"O115–H114": 0.96}, "stiff_vibrations_per_cm": [1636, 3783, 3887], "bonded_neighbours_Å": {"H114": "O115 0.96", "O115": "H114 0.96, H117 0.96"}, "bader_charges_e": {"H114": 0.63, "O115": -1.23}, "homo_lumo_gap_eV": {"r²SCAN+rVV10": 7.19, "HSE06-D3(BJ)": 7.95}}, {"state": "the second leaving gas", "is": "a molecule of H₂S", "lengths_Å": {"S111–H116": 1.34}, "stiff_vibrations_per_cm": [2692, 2706], "bonded_neighbours_Å": {"S111": "H116 1.34, H112 1.34", "H116": "S111 1.34"}, "bader_charges_e": {"S111": 0.12, "H116": -0.06}, "homo_lumo_gap_eV": {"r²SCAN+rVV10": 6.17, "HSE06-D3(BJ)": 6.46}}]}, "structures": {"about": "Positions in Å of the reacting groups and the atoms that hold them, with the vacuum along +z. The minima and saddles are r²SCAN+rVV10's. The slab is periodic in its plane, so two bonded atoms may be printed a cell apart.", "the path's start": "O57 5.27 11.08 11.69; O78 3.73 13.06 12.41; Si81 5.08 12.26 12.77; O85 6.34 13.27 12.83; S111 4.91 11.53 14.77; H112 3.74 10.91 14.52; F113 5.12 16.23 15.47; H114 4.50 15.48 15.45; O115 3.51 14.27 15.63; H116 3.37 14.16 16.58; H117 3.93 13.42 15.34", "the saddle": "O57 5.33 11.17 11.87; O78 3.74 12.94 12.43; Si81 5.15 12.39 13.07; O85 6.55 13.18 12.82; S111 5.31 10.88 14.77; H112 4.96 9.69 14.23; F113 4.82 13.37 14.44; H114 3.25 12.88 15.24; O115 2.86 12.06 15.62; H116 3.94 11.33 15.33; H117 2.19 11.75 14.97", "the path's end": "O57 5.29 11.10 11.70; O78 3.77 13.11 12.40; Si81 5.12 12.30 12.75; O85 6.39 13.27 12.83; S111 6.42 10.42 16.48; H112 6.74 9.88 15.29; F113 4.93 11.70 14.20; H114 4.09 9.83 15.82; O115 3.44 9.34 15.31; H116 6.94 9.39 17.15; H117 2.87 10.00 14.88"}, "run_times": ["relaxations with the learned potential PET-MAD and D3(BJ) (112 atoms): 74 s on 8 vCPUs (Intel Xeon).", "search for the step's paths with the learned potential PET-MAD and D3(BJ) (117 atoms): 4,704 s on 16 vCPUs (AMD EPYC).", "starts for a second search with the learned potential PET-MAD and D3(BJ) (117 atoms): 412 s on 8 vCPUs (AMD EPYC).", "searches for saddles and their ends with a learned potential, and not DFT (117 atoms): 64 s on one shared H100.", "search for the lowest product with the learned potential PET-MAD and D3(BJ), 2 runs (114 to 117 atoms): 279 to 381 s each on 16 vCPUs (AMD EPYC, Intel Xeon).", "first guesses at the step's saddles with the learned potential PET-MAD and D3(BJ) (114 atoms): 389 s on 16 vCPUs (AMD EPYC).", "relaxations with a learned potential, and not DFT (111 atoms): 25 s on one shared H100.", "checks of the proposed structures with the learned potential PET-MAD and D3(BJ) (114 atoms): 46 s on 8 vCPUs (AMD EPYC).", "search for adsorbed complexes with the learned potential PET-MAD and D3(BJ), 2 runs (117 atoms): 919 to 1,478 s each on 16 vCPUs (AMD EPYC).", "single points of a molecule or a capped cluster in HSE06-D3(BJ), ωB97M-V, r²SCAN+rVV10, in a triple-zeta basis, in PySCF, 9 runs (2 to 14 atoms): 8 to 81 s each on 8 vCPUs (AMD EPYC, Intel Xeon).", "CCSD(T) of a molecule or a capped cluster in a triple-zeta basis, with MP2 in a quadruple-zeta one, in PySCF, 6 runs (2 to 9 atoms): 6 to 57 s each on 8 vCPUs (AMD EPYC).", "CCSD(T) of a molecule or a capped cluster in a triple-zeta basis, with MP2 in a quadruple-zeta one, in PySCF, 3 runs (14 atoms): 158 to 211 s each on 16 vCPUs (AMD EPYC)."]}